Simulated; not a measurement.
{"formula": "Na2BaNp2O7", "space_group": "I4/mmm", "property": "band gap", "method": {"name": "HSE06, without phonons or spin–orbit coupling", "program": "dft", "known_error": "We have no test on such magnets, and in our tests on four magnetic dioxides of actinides HSE06 missed the measured gap by 0.3 eV on average."}, "notes": ["HSE06 with spin–orbit coupling isn't set up here for magnets.", "Spin–orbit coupling, which is left out, splits a partly filled f shell, and may change this gap markedly.", "Coordinates of k are in the reciprocal axes of the conventional cell.", "The remaining notes are on the crystal's structure and ground state.", "A partly filled 5f shell has several states in r²SCAN, and a calculation can end in one that is up to 0.1 eV per atom above the lowest, with another gap and another ranking of the magnetic orders.", "The ground state's moments on neptunium are the spins alone, without the orbital moments that spin–orbit coupling brings. The real moments on neptunium, and their order, may be quite different, or they may vanish.", "r²SCAN puts the filled 5f levels of neptunium too high and the empty ones too low, so the real gap may be much wider than r²SCAN's, as it was by 1.5 to 2 eV in our tests of three dioxides.", "r²SCAN can choose the wrong magnetic order, or give one to a crystal that really has none."], "caution": "The crystal's structure or ground state is in some doubt; see the notes after the results.", "values": {"band_gap_eV": 2.47, "gap_type": "indirect", "valence_top_at": "zone-boundary point k = (0, 0, 1)", "conduction_bottom_at": "zone-boundary point k = (0.5, 0.5, 0)", "least_direct_gap_eV": 2.97, "least_direct_gap_at": "Γ", "band_gap_with_spin_orbit_eV": null}, "structure": {"cell": {"a": 4.376, "c": 19.525}, "sites": [["Na", "4d", 0, 0.5, 0.25], ["Ba", "2a", 0, 0, 0], ["Np", "4e", 0, 0, 0.39], ["O", "2b", 0, 0, 0.5], ["O", "4e", 0, 0, 0.2885], ["O", "8g", 0, 0.5, 0.1006]], "relaxed_in": "r²SCAN", "starting_structure": "a calculated one from the Alexandria database"}, "ground_state": {"method": "r²SCAN", "program": "dft", "energy_above_hull_meV_per_atom": 47, "band_gap_eV": 0.58, "band_gap_with_spin_orbit_eV": 0.34, "magnetic_order": "antiferromagnetic"}, "notes_on_the_results": {"notes": ["The remaining notes are on the crystal's structure and ground state.", "A distortion to a lower symmetry strains the crystal by up to 0.7% and shifts atoms by up to 0.03 Å, which is averaged out in the structure that is given."]}, "run_times": {"this_property": ["HSE06 single point with band energies, 2 runs (12 atoms, 45 k-points, bands at 5 k-points, spin-polarised): 6.3 to 8.3 min each on 16 vCPUs (Intel Xeon).", "PBEsol+U single point, 2 runs (12 atoms, 20 k-points, spin-polarised): 20 to 22 s each on 4 vCPUs (Intel Xeon).", "PBEsol+U search for the lowest filling of the orbitals (12 atoms, 20 k-points, spin-polarised, light settings): 71 s on 4 vCPUs (Intel Xeon).", "Together these used 4.0 vCPU-hours."]}}